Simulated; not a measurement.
{"formula": "V5Si3", "space_group": "I4/mcm", "property": "core-level shift in X-ray photoemission", "of": {"line": "V 2p", "reference": "vanadium, in space group 229"}, "method": {"name": "r²SCAN without spin–orbit coupling, with a core electron lifted to the Fermi level on one atom in a supercell of 48 atoms, and the valence electrons relaxed (ΔSCF). Our own script subtracts the reference crystal's result", "program": "VASP 6.6.1", "known_error": "In our tests on 43 lines of metals it missed the measured shifts by 0.3 eV on average, and Pd's and Pt's in intermetallics were about 0.6 too high."}, "notes": ["The sites of V are numbered as the structure lists them, and a value without a site is the mean over its atoms.", "A positive shift is a higher binding energy than the reference's. The initial-state part is from the level's depth in the ground state, and the screening part is positive where the hole is screened less well than in the reference. Satellites, vibrations and surfaces are left out.", "The level's depth is from the crystal's own cell, and the screening part from two runs of the supercell with the same settings, with the hole and without. There the hole's atom is a species of its own, and the others may have softer PAW files.", "The reference was calculated at its measured structure."], "structure": {"cell": {"a": 9.351, "c": 4.697}, "sites": [["V", "4b", 0, 0.5, 0.25], ["V", "16k", 0.0745, 0.2246, 0], ["Si", "4a", 0, 0, 0.25], ["Si", "8h", 0.1659, 0.6659, 0]], "relaxed_in": "r²SCAN", "starting_structure": "a measured one from the Crystallography Open Database"}, "values": {"binding_energy_from_the_fermi_level_eV": 512.49, "binding_energy_shift_eV": 0.39, "initial_state_part_eV": 0.35, "screening_part_eV": 0.04, "binding_energy_from_the_fermi_level_by_site_eV": {"V1": 512.34, "V2": 512.52}, "binding_energy_shift_by_site_eV": {"V1": 0.24, "V2": 0.42}, "initial_state_part_by_site_eV": {"V1": 0.1, "V2": 0.41}, "screening_part_by_site_eV": {"V1": 0.14, "V2": 0.02}, "counted_from": "the Fermi level", "reference_counted_from": "the Fermi level"}, "ground_state": {"method": "r²SCAN", "program": "our DFT code", "energy_above_hull_meV_per_atom": 0, "magnetic_order": "none"}, "run_times": {"this_property": ["VASP, r²SCAN ground state with its core levels, 2 runs: 14 s (1 atom, 25×25×25 k-mesh) and 4.7 min (16 atoms, 648 k-points) on 16 vCPUs (AMD EPYC).", "VASP, r²SCAN ΔSCF core-level binding energy from a ground state and a core-hole run, 3 runs: from 2.9 min (27 atoms, 4×4×4 k-mesh) to 18 min (48 atoms, 75 k-points) on 16 vCPUs (AMD EPYC), summing to 30 min.", "Together these used 9.3 vCPU-hours.", "Its runs, timed or not, include those on its reference."]}}